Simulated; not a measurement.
{"property": "core-level binding energies and their shifts (XPS)", "surface": "bare Pt(111)", "species": "What this step leaves on the surface.", "step": "Ligand's decomposition on a metal, on bare Pt(111): first NH₂ is adsorbed alone; and in this step it breaks at its N–H bond", "equation": "NH₂* → NH* + H*", "notation": "A star marks what is bound to the surface.", "molecules": ["NH₃, ammonia"], "structure_from": "r²SCAN+rVV10 in our DFT code relaxed it, after a search with a learned potential. In that functional the step's energy is -0.09 eV, where a negative one is downhill. That doesn't show that the step occurs, and the product may have lower forms.", "series": ["Core levels after a step on several surfaces: first NH₂ is adsorbed alone; and in this step it breaks at its N–H bond, changing the surface"], "slab": "The slab was cut from the bulk crystal, with 4 atomic layers. The lowest 2 are held at the bulk's places. Here its cell has 64 Pt, N and 2 H in all, on 1.07 nm², which makes 0.94 of the added species per nm².", "definition": "A binding energy is the energy that takes one electron out of that atom's core shell, with the other electrons relaxed and the nuclei held, as in the main line of an X-ray photoelectron spectrum (XPS). It counts from the Fermi level. For a shift from a gas, the clean face's work function is added. A shift is this line less the other, so that a positive one is a higher binding energy. Its initial-state part is the change in the depth of the shell's Kohn–Sham level without a hole, and its final-state part is the rest, which is negative where the hole is better screened. Satellites, multiplets and vibrations are left out.", "method": "Plane-wave PAW DFT in VASP 6.6.1, in r²SCAN, RPBE and PBEsol, all on that one structure, with a cutoff of 450 eV, real-space projectors, Gaussian smearing of 0.15 eV, a Γ-centred 3×3 mesh, and the Coulomb kernel cut off across the vacuum. The PAW files are Pt, N_GW and H. Each energy is the difference of two self-consistent total energies, with and without the hole (ΔSCF). The hole is spherical and has no spin, and the rest of the core is frozen. The runs have no spin. The electron goes to the Fermi level. Our own classical correction, for a charge and its mirror image with the calculated dipole, takes out the repulsion of the hole's periodic images. Charges are Bader's, from critic2, and count the hole's own. They're only a rough guide to a shift, since a hole makes its atom's basin swell, and the border between two atoms of one element moves easily. So a species' gain of Bader electrons overstates what the hole draws from the slab, most of all where its atom is bonded to the surface. A bond here is a distance within about 0.4 Å of the sum of two covalent radii.", "scale": "The calculation gives only differences, so each functional is made to match one measured line of each element, which no shift depends on: N 1s at 405.52 eV in NH3 gas (as given by Jana and Herbert, 2023); Pt 4f7/2 at 71.07 eV from the Fermi level in platinum (as given by NIST Technical Note 1289).", "known_errors": "Our lab check was on faces of metals, clean and with atoms or small molecules. r²SCAN missed 19 measured shifts of the substrate's own top atoms by 0.07 eV on average, or 20% of their mean size (RPBE by 0.06 eV and PBEsol by 0.06 eV), and by 0.1 at most, and had the right sign in 15 of the 15 of 0.2 eV or more. It missed 34 binding energies by 0.20 eV on average, or 0.05% (RPBE by 0.26 eV and PBEsol by 0.27 eV), and by 0.7 at most. In a change of those from one species or surface to another it missed by 0.29 eV, or 23% of the changes' mean size. That met our own marks. On the molecules by which we chose the PAW files, r²SCAN's shifts differed on average from those of all-electron PySCF, whose whole core relaxes, by 0.04 eV for N (1%; 8 molecules; 0.02 eV in the final-state part alone) and 0.03 eV for Pt (2%; 3 molecules; 0.05 eV in the final-state part alone). In tests on Al, Cu or Ru, a line moved by 0.02 eV on average and 0.07 at most with the holes twice as far apart, at the same coverage (6 holes, in PBEsol); by 0.01 eV on average and 0.02 at most with a finer k-mesh (6 holes, in PBEsol); by 0.04 eV on average and 0.14 at most with a cutoff of 600 eV and exact projectors (6 holes, in r²SCAN). At the top of a tall species the holes' distance moved one by 0.11 eV. No thicker slab of a metal was tested. No shift of a surface species from a free molecule was checked against measurements, and such a one also has the error of the face's vacuum level. The lines are for this coverage, and include the field of the species in the other cells. In three PBEsol tests outside metals, a quarter of the coverage moved a line by 0.14 to 0.37 eV, or 14 to 27% of the species' change to the vacuum level. A line also depends on its structure: bonds 0.02 Å shorter moved one molecule's Hf 4f by 0.22 eV.", "doubts_on_the_structure": ["The program warned of the electronic state or energy of the lowest product (unconfirmed nonmagnetic state)."], "substrate": {"about": "Its own lines are of a hole in a supercell of 64 atoms of the bulk crystal, at the slab's calculated lattice. The scales' crystals have lattices of their own, so even a pure metal's line can differ a little from the one that sets its scale.", "binding_energy_eV": {"Pt 4f7/2": {"r²SCAN": 71.06, "RPBE": 71.06, "PBEsol": 71.06}}, "clean_face's_work_function_eV": {"r²SCAN": 5.79, "RPBE": 5.53, "PBEsol": 5.84}, "work_function_with_the_species_in_r²SCAN_eV": 5.34}, "lines": [{"line": "N 1s", "atom": "N1", "which_is": "N in NH, bonded to H, and to 3 Pt of the surface", "atoms_like_it_with_itself": 1, "bond_lengths_ang": {"H": [1.02], "surface Pt": [1.99, 1.99, 1.99]}, "height_over_the_clean_face's_outermost_heavy_atom_ang": 1.1, "binding_energy_eV": {"r²SCAN": 398.04, "RPBE": 398.14, "PBEsol": 398.3}, "shifts": [{"from": "free NH3's N bonded to 3 H", "eV": {"r²SCAN": -1.69, "RPBE": -1.85, "PBEsol": -1.38}, "initial-state_part_in_r²SCAN_eV": 3.93, "final-state_part_in_r²SCAN_eV": -5.62}], "in_r²SCAN": {"bader_charge_without_and_with_the_hole_e": [-0.9, -1.05], "species'_gain_of_bader_electrons_with_the_hole": 0.97, "correction_for_the_hole's_images_already_included_eV": 0.0}}, {"line": "Pt 4f7/2", "atom": "Pt2", "which_is": "surface Pt bonded to 9 Pt, and to N of the species", "atoms_like_it_with_itself": 3, "bond_lengths_ang": {"Pt": "2.71 to 2.97", "species N": [1.99]}, "height_over_the_clean_face's_outermost_heavy_atom_ang": 0.1, "binding_energy_eV": {"r²SCAN": 71.44, "RPBE": 71.37, "PBEsol": 71.35}, "shifts": [{"from": "the substrate's own line", "eV": {"r²SCAN": 0.38, "RPBE": 0.31, "PBEsol": 0.29}, "initial-state_part_in_r²SCAN_eV": 0.11, "final-state_part_in_r²SCAN_eV": 0.27}], "in_r²SCAN": {"bader_charge_without_and_with_the_hole_e": [0.17, 0.18], "correction_for_the_hole's_images_already_included_eV": 0.0}}, {"line": "Pt 4f7/2", "atom": "Pt3", "which_is": "surface Pt bonded to H and 9 Pt", "atoms_like_it_with_itself": 1, "bond_lengths_ang": {"H": [1.54], "Pt": "2.74 to 2.87"}, "height_over_the_clean_face's_outermost_heavy_atom_ang": 0.1, "binding_energy_eV": {"r²SCAN": 71.61, "RPBE": 71.53, "PBEsol": 71.48}, "shifts": [{"from": "the substrate's own line", "eV": {"r²SCAN": 0.55, "RPBE": 0.47, "PBEsol": 0.42}, "initial-state_part_in_r²SCAN_eV": 0.07, "final-state_part_in_r²SCAN_eV": 0.48}], "in_r²SCAN": {"bader_charge_without_and_with_the_hole_e": [-0.05, -0.04], "correction_for_the_hole's_images_already_included_eV": 0.0}}], "agreement_of_the_functionals": {"shifts_whose_sign_they_agree_on": 3, "shifts_whose_sign_they_disagree_on": 0, "their_mean_span": "0.23 eV, or 26% of the shifts' mean size"}, "clean_face's_top_atoms'_binding_energies_in_r²SCAN_eV": ["Pt bonded to 9 Pt, 0.0 Å deep: 70.72", "Pt bonded to 12 Pt, 2.3 Å deep: 71.01"], "structure": {"about": "In Å, with z along the outward normal. The atoms with lines are numbered, and the rest of the species and the slab's nearest atoms follow.", "cell_ang": [[11.102, 0.0, 0.0], [-5.551, 9.615, 0.0], [0.0, 0.0, 19.0]], "atoms": ["N1 0.00 0.00 0.00", "Pt2 -1.49 0.87 -1.01", "Pt3 0.00 3.27 -0.99", "H 0.00 0.01 1.02", "H 0.00 3.33 0.55", "Pt 0.00 -1.71 -1.01", "Pt 1.49 0.87 -1.01", "Pt -4.19 0.82 -1.11", "Pt -2.80 3.24 -1.11", "Pt -1.39 5.63 -1.11", "Pt 1.39 5.63 -1.11", "Pt -2.74 1.60 -3.36", "Pt -2.81 -1.61 -1.13", "Pt 2.80 3.24 -1.11", "Pt -1.37 4.00 -3.37", "Pt 1.38 4.00 -3.37", "Pt 0.00 1.62 -3.34", "Pt -1.38 -0.78 -3.37", "Pt -2.74 8.01 -1.13"]}, "run_times": ["the ground state of a slab in VASP, in PBEsol and then RPBE and then r²SCAN (67 atoms): 1,292 s on 16 vCPUs (AMD EPYC).", "a core hole of a slab in VASP, in PBEsol and then RPBE and then r²SCAN, 3 runs (67 atoms): 1,588 to 2,416 s each on 16 vCPUs (AMD EPYC, Intel Xeon)."]}